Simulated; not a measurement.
{"material": "amorphous SiO₂/largely crystalline HfO₂ with an oxide layer of 75% Sr and 25% Ca", "family": "dipole layers between amorphous silica and largely crystalline hafnia", "design": {"dopant": "Sr", "codopant": "Ca", "share": 25}, "added_cations_1e14_per_cm2": {"Ca": 1.81, "Sr": 5.44}, "method": "Learned potentials made this structure. NEP89 quenched the two films, and PET-MAD relaxed them, and then, with every mass set to 25 u, melted the middle of the stack at 5000 K, held it at 3200 K for 4.5 ps, cooled it to 1400 K in 9 ps and then to 100 K, and relaxed it. r²SCAN at 500 eV (PAW, Γ point, dipole correction) then relaxed it for up to 12 steps, towards 0.12 eV/Å. Atoms tagged 0 stayed where the potentials put them, and those tagged 2 moved as one body. The undoped stacks' and crystalline oxides' values were calculated beforehand in the DFT code, with the same PAW files. A threshold shift is the vacuum step of a blank, which is the same stack with a layer of HfO₂, less this stack's.", "check_against_measurements": "This method missed its check: for six elements, differences between mean shifts were 0.32 V off, where 0.25 was allowed and predicting no change gives 0.44. That supports a large change's direction, and not its size. The other quantities are unchecked. No measured shift was compared for Ca. Measured with Sr alone, in other stacks: the most negative of five caps of unknown dose (Kirsch et al., Applied Physics Letters, 2008), whose shifts were 0.25 to 0.6 V in size (Sivasubramani et al., VLSI Symposium 2007).", "limits": "There is no silicon channel, gate metal or fixed charge, and the layer was put at the interface by hand. The potentials have no explicit long-range electrostatics. PET-MAD's energies favour large dipoles more than r²SCAN's do, so it probably exaggerates differences between layers. The slab's free faces can set its gap. The melt's height is fixed by an assumed volume for each oxide, which the added thickness mostly repeats.", "note": "This is one small glass. Its step scatters from glass to glass by 0.6 to 1.2 V, depending on the layer, so only the mean of many is a prediction. A state's shares are as the DFT code divides it among the atoms, and another division would give other shares.", "zero_of_the_shifts": "The blank only adds HfO₂ to HfO₂, which should shift nothing, yet its vacuum step lies 0.26 ± 0.05 V from that of the stack with no layer, for an unknown cause. So the zero of these shifts is unsure by about that much, and those from the blank were mostly more negative than the measured ones.", "threshold_shift_of_all_cells_V": {"mean": -1.085, "standard_error": 0.088, "cells": 127, "mean_from_the_stack_with_no_layer": -0.816}, "r2SCAN": {"vacuum_step_hafnia_less_silica_eV": -0.566, "slab_gap_eV": 4.273, "highest_filled_state_shares": {"O": 0.95, "Si": 0.0, "Hf": 0.05, "Sr": 0.0, "Ca": 0.0}, "lowest_empty_state_shares": {"O": 0.58, "Si": 0.03, "Hf": 0.24, "Sr": 0.1, "Ca": 0.05}, "threshold_shift_V": -1.34, "largest_force_left_eV_per_angstrom": 0.119, "dopants": {"Ca": {"effective_coordination_number": 4.57, "oxygen_bond_angstrom": 2.304, "share_of_its_oxygens_on_Si": 0.56, "share_of_its_oxygens_on_Hf": 0.44}, "Sr": {"effective_coordination_number": 5.49, "oxygen_bond_angstrom": 2.555, "share_of_its_oxygens_on_Si": 0.3, "share_of_its_oxygens_on_Hf": 0.85}}, "Si_O_Si_bridges": 42, "oxygens_on_one_Si": 12, "O_O_bonds": 0}, "structure_from_the_learned_potentials": {"cell_angstrom": [10.5, 10.5, 29.0], "elements": "O O O O O Si O Si O O O O Si O Si O Si O Si O O O O Si O Si Si Si O Si O O O Si O Si Si O Si Si O O Si O O Si O Si O O O O O O O Si Si O O O O Si O O O O O O Si O O Si O Hf O O O O Hf Hf O O Hf O O Hf O O Hf O Hf O O O O O Hf O Hf O O O O O O O Hf O O O Hf Hf Hf O O Hf O Hf Hf O O O Hf Hf Hf O O O O O O Hf Hf Hf O O Hf O O O O O O Hf O O Sr Sr Sr O O O Sr Sr O O Sr Ca O Ca", "tags": "0001011101010110011000000001011011100000001011011100110001011111101111011222212112112211212122221211222212212112211212122211112221121112111112121111111111111111", "positions_angstrom": [[1.98, 3.914, 7.917], [7.871, 2.614, 8.035], [5.545, 5.747, 6.539], [5.181, 8.04, 10.344], [4.013, 0.08, 5.959], [2.298, 1.915, 11.503], [4.281, 5.506, 10.512], [0.079, 6.028, 11.263], [9.98, 6.447, 5.157], [8.951, 6.042, 11.085], [4.756, 4.007, 8.307], [3.75, 1.317, 12.17], [0.583, 4.335, 8.647], [7.312, 9.401, 9.845], [2.136, 8.359, 11.519], [0.914, 9.46, 8.896], [7.845, 2.907, 6.42], [0.533, 5.42, 12.684], [2.14, 10.324, 9.441], [8.814, 4.104, 5.899], [8.344, 1.584, 5.584], [6.611, 7.559, 8.216], [1.002, 4.284, 5.503], [5.262, 9.753, 6.575], [1.362, 9.98, 6.383], [8.335, 0.04, 6.107], [10.143, 5.045, 5.998], [7.664, 0.131, 10.87], [5.351, 8.254, 5.952], [7.817, 4.863, 11.089], [8.449, 10.42, 12.243], [2.798, 0.661, 8.21], [0.697, 7.591, 11.242], [5.355, 1.842, 11.938], [1.979, 9.306, 12.794], [9.176, 7.733, 5.796], [5.084, 4.227, 6.737], [10.095, 8.07, 7.092], [2.203, 3.553, 6.329], [0.196, 9.522, 7.448], [6.27, 3.27, 6.169], [4.989, 9.603, 8.162], [5.931, 5.324, 13.461], [9.394, 0.018, 7.362], [8.667, 1.05, 9.959], [5.22, 4.325, 9.834], [2.123, 1.965, 6.024], [4.697, 6.883, 11.294], [6.161, 0.734, 11.074], [5.662, 6.709, 12.568], [6.756, 10.362, 6.446], [8.835, 9.25, 5.178], [3.213, 7.19, 11.981], [3.26, 9.714, 15.42], [10.26, 2.956, 8.819], [2.582, 0.539, 6.611], [6.294, 7.138, 6.669], [2.858, 9.128, 10.292], [7.734, 7.048, 5.988], [6.363, 5.53, 15.004], [8.534, 3.46, 10.677], [2.498, 1.806, 16.825], [6.686, 5.081, 9.935], [5.267, 3.089, 10.855], [1.595, 0.824, 10.551], [10.331, 5.324, 7.6], [2.521, 3.26, 10.757], [0.737, 5.22, 10.012], [8.808, 2.51, 9.354], [4.478, 4.624, 13.575], [3.7, 4.014, 5.921], [6.02, 8.733, 9.152], [10.315, 4.109, 18.504], [1.81, 7.415, 22.315], [5.308, 0.732, 23.843], [0.06, 1.045, 22.016], [5.307, 3.539, 23.781], [8.52, 7.035, 14.163], [8.811, 2.165, 22.31], [2.278, 0.42, 14.062], [6.935, 8.405, 17.618], [1.808, 0.732, 23.838], [1.734, 4.135, 19.017], [1.384, 1.942, 12.862], [5.311, 8.792, 23.789], [5.311, 7.416, 22.319], [1.537, 8.327, 17.982], [1.299, 0.751, 17.029], [3.561, 10.081, 23.414], [6.865, 3.712, 18.294], [0.062, 10.083, 23.412], [7.168, 4.664, 12.568], [3.559, 1.046, 22.023], [8.81, 5.98, 23.84], [5.305, 5.978, 23.842], [7.064, 8.824, 21.838], [7.948, 10.253, 17.196], [0.06, 6.298, 22.021], [0.517, 9.29, 16.411], [5.37, 7.29, 20.07], [1.808, 5.979, 23.836], [3.559, 6.299, 22.02], [1.806, 3.539, 23.775], [7.059, 6.3, 22.027], [0.876, 7.696, 15.269], [3.553, 3.569, 21.825], [0.057, 4.828, 23.405], [4.024, 7.498, 17.112], [0.059, 8.819, 21.834], [0.469, 0.08, 14.663], [8.706, 4.019, 17.303], [3.556, 4.829, 23.407], [5.308, 2.165, 22.314], [8.69, 2.219, 20.274], [9.808, 9.693, 18.193], [7.061, 10.082, 23.419], [5.19, 1.939, 20.151], [1.808, 2.164, 22.307], [7.027, 8.442, 19.66], [1.813, 8.79, 23.784], [8.808, 3.541, 23.779], [0.055, 3.57, 21.822], [3.336, 7.581, 18.932], [7.384, 7.207, 15.688], [0.369, 8.72, 19.678], [6.059, 2.103, 13.329], [7.058, 3.573, 21.828], [7.06, 1.05, 22.029], [8.811, 8.791, 23.792], [2.106, 2.42, 19.99], [5.73, 8.328, 15.249], [7.058, 4.83, 23.412], [7.095, 1.937, 19.305], [3.468, 0.674, 19.68], [8.854, 7.798, 20.104], [8.814, 0.733, 23.84], [4.84, 9.39, 16.666], [8.947, 9.224, 15.81], [4.274, 9.498, 18.842], [8.537, 5.931, 16.82], [3.742, 1.363, 17.788], [3.568, 8.823, 21.833], [7.212, 10.387, 19.231], [8.811, 7.418, 22.32], [8.404, 1.711, 17.612], [6.18, 0.422, 16.489], [0.005, 1.443, 19.04], [5.291, 4.748, 19.981], [3.351, 7.312, 14.789], [9.259, 3.559, 15.48], [2.123, 3.326, 17.292], [3.032, 1.927, 15.287], [9.799, 8.781, 13.311], [9.384, 1.964, 13.549], [1.714, 7.343, 20.246], [1.664, 10.268, 19.945], [5.393, 2.716, 15.46], [2.688, 4.736, 12.227], [3.185, 5.481, 18.987], [10.104, 5.708, 14.869]]}, "structure_after_r2SCAN": {"cell_angstrom": [10.5, 10.5, 29.0], "elements": "O O O O O Si O Si O O O O Si O Si O Si O Si O O O O Si O Si Si Si O Si O O O Si O Si Si O Si Si O O Si O O Si O Si O O O O O O O Si Si O O O O Si O O O O O O Si O O Si O Hf O O O O Hf Hf O O Hf O O Hf O O Hf O Hf O O O O O Hf O Hf O O O O O O O Hf O O O Hf Hf Hf O O Hf O Hf Hf O O O Hf Hf Hf O O O O O O Hf Hf Hf O O Hf O O O O O O Hf O O Sr Sr Sr O O O Sr Sr O O Sr Ca O Ca", "tags": "0001011101010110011000000001011011100000001011011100110001011111101111011222212112112211212122221211222212212112211212122211112221121112111112121111111111111111", "positions_angstrom": [[1.98, 3.914, 7.917], [7.871, 2.614, 8.035], [5.545, 5.747, 6.539], [5.115, 8.052, 10.293], [4.013, 0.08, 5.959], [2.238, 2.003, 11.38], [4.217, 5.527, 10.462], [0.024, 6.099, 11.197], [9.98, 6.447, 5.157], [8.902, 6.094, 11.0], [4.756, 4.007, 8.307], [3.657, 1.361, 12.084], [0.583, 4.335, 8.647], [7.28, 9.409, 9.854], [2.083, 8.395, 11.464], [0.914, 9.46, 8.896], [7.845, 2.907, 6.42], [0.465, 5.537, 12.635], [2.118, 10.352, 9.433], [8.814, 4.104, 5.899], [8.344, 1.584, 5.584], [6.611, 7.559, 8.216], [1.002, 4.284, 5.503], [5.262, 9.753, 6.575], [1.362, 9.98, 6.383], [8.335, 0.04, 6.107], [10.143, 5.045, 5.998], [7.57, 0.181, 10.847], [5.351, 8.254, 5.952], [7.773, 4.91, 11.043], [8.308, 10.527, 12.243], [2.798, 0.661, 8.21], [0.642, 7.655, 11.131], [5.277, 1.866, 11.901], [1.916, 9.338, 12.73], [9.176, 7.733, 5.796], [5.084, 4.227, 6.737], [10.095, 8.07, 7.092], [2.203, 3.553, 6.329], [0.196, 9.522, 7.448], [6.27, 3.27, 6.169], [4.989, 9.603, 8.162], [5.85, 5.38, 13.372], [9.394, 0.018, 7.362], [8.615, 1.076, 9.955], [5.179, 4.35, 9.828], [2.123, 1.965, 6.024], [4.617, 6.902, 11.241], [6.055, 0.76, 10.998], [5.606, 6.76, 12.488], [6.756, 10.362, 6.446], [8.835, 9.25, 5.178], [3.128, 7.199, 11.916], [3.01, 9.856, 15.327], [10.26, 2.956, 8.819], [2.582, 0.539, 6.611], [6.294, 7.138, 6.669], [2.856, 9.183, 10.282], [7.734, 7.048, 5.988], [6.222, 5.642, 14.917], [8.508, 3.506, 10.65], [2.3, 2.023, 16.622], [6.642, 5.111, 9.896], [5.234, 3.125, 10.843], [1.516, 0.868, 10.495], [10.331, 5.324, 7.6], [2.515, 3.315, 10.596], [0.717, 5.238, 10.002], [8.799, 2.529, 9.354], [4.416, 4.644, 13.432], [3.7, 4.014, 5.921], [6.006, 8.731, 9.146], [10.144, 4.262, 18.228], [1.536, 7.682, 22.055], [5.033, 0.999, 23.583], [-0.215, 1.312, 21.757], [5.032, 3.806, 23.521], [8.338, 7.159, 13.985], [8.536, 2.432, 22.05], [2.17, 0.558, 13.9], [6.739, 8.586, 17.392], [1.533, 0.999, 23.578], [1.546, 4.341, 18.789], [1.31, 2.128, 12.715], [5.037, 9.059, 23.529], [5.036, 7.683, 22.06], [1.331, 8.548, 17.763], [1.048, 1.03, 16.812], [3.286, 10.348, 23.155], [6.574, 3.855, 17.942], [-0.213, 10.35, 23.153], [7.122, 4.718, 12.518], [3.285, 1.313, 21.763], [8.536, 6.246, 23.58], [5.031, 6.245, 23.583], [6.789, 9.091, 21.578], [7.759, 10.424, 16.954], [-0.215, 6.565, 21.761], [0.344, 9.496, 16.203], [5.114, 7.499, 19.837], [1.534, 6.246, 23.576], [3.285, 6.566, 21.76], [1.532, 3.806, 23.516], [6.785, 6.567, 21.768], [0.67, 7.867, 15.099], [3.279, 3.836, 21.566], [-0.217, 5.095, 23.145], [3.824, 7.655, 16.969], [-0.215, 9.086, 21.575], [0.339, 0.23, 14.433], [8.495, 4.179, 17.082], [3.281, 5.096, 23.147], [5.034, 2.431, 22.054], [8.384, 2.499, 19.994], [9.6, 9.91, 17.942], [6.786, 10.349, 23.159], [4.947, 2.168, 19.896], [1.534, 2.431, 22.047], [6.767, 8.671, 19.433], [1.538, 9.057, 23.524], [8.534, 3.807, 23.519], [-0.22, 3.837, 21.562], [3.122, 7.777, 18.775], [7.203, 7.379, 15.501], [0.117, 8.914, 19.426], [5.978, 2.118, 13.291], [6.783, 3.84, 21.568], [6.785, 1.317, 21.769], [8.537, 9.058, 23.532], [1.861, 2.616, 19.737], [5.489, 8.454, 15.065], [6.783, 5.096, 23.152], [6.822, 2.108, 19.015], [3.218, 0.863, 19.487], [8.587, 8.029, 19.856], [8.54, 1.0, 23.58], [4.648, 9.537, 16.508], [8.754, 9.402, 15.563], [4.097, 9.692, 18.677], [8.349, 6.111, 16.645], [3.505, 1.508, 17.591], [3.294, 9.089, 21.573], [7.035, 10.586, 18.991], [8.536, 7.685, 22.06], [8.191, 1.89, 17.34], [5.954, 0.581, 16.314], [-0.256, 1.646, 18.852], [5.138, 4.976, 19.699], [3.139, 7.452, 14.668], [9.084, 3.753, 15.284], [2.036, 3.578, 17.063], [2.877, 2.082, 15.098], [9.694, 8.862, 13.152], [9.222, 2.062, 13.486], [1.441, 7.535, 19.997], [1.416, 10.467, 19.704], [5.249, 2.873, 15.397], [2.576, 4.732, 12.17], [2.988, 5.689, 18.816], [9.937, 5.868, 14.75]]}, "run_times": ["melt and quench of 2 cells with the learned potential PET-MAD, 64 runs (160 atoms): 2,532 to 5,174 s each on 4 vCPUs (AMD EPYC, Intel Xeon).", "r²SCAN relaxation, 127 runs (160 atoms): 103 to 1,049 s each on 16 vCPUs (AMD EPYC, Intel Xeon).", "HSE06 single point, 4 runs (160 atoms): 415 to 643 s each on 16 vCPUs (AMD EPYC)."]}